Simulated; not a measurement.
{"formula": "Na2S", "space_group": "Fm-3m", "property": "relaxed structure and ground state", "method": {"name": "PBE+D3", "program": "dft", "in_general": "The crystal is relaxed with density functional theory in a plane-wave PAW code, using PBE+D3, with spin. That is PBE, a GGA functional, with the D3(BJ) correction for dispersion forces. DFT starts from a learned potential's guess (PET-MAD or PET-OMat) where that lies near the starting structure, and from the starting structure too where the guess goes far. A few collinear magnetic orders are tried wherever a moment survives, and the relaxation keeps the starting symmetry unless such an order lowers it. All this is at 0 K, for perfectly ordered crystals, without zero-point energy, spin–orbit coupling or a Hubbard U."}, "values": {"volume_Å3_per_atom": 22.26, "density_g_per_cm3": 1.94, "formation_energy_eV_per_atom": -1.15, "band_gap_eV": 2.65, "least_direct_gap_eV": 2.65, "magnetic_order": "none"}, "structure": {"cell": {"a": 6.44}, "sites": [["Na", "8c", 0.25, 0.25, 0.25], ["S", "4a", 0, 0, 0]], "relaxed_in": "PBE+D3", "starting_structure": "a measured one from the Crystallography Open Database", "before_relaxation": {"space_group": "Fm-3m", "cell": {"a": 6.547}, "sites": [["Na", "8c", 0.25, 0.25, 0.25], ["S", "4a", 0, 0, 0]]}}, "measured": ["Measured at an unlisted temperature: a = 6.547 Å (Bonneau et al., Inorganic Chemistry 31, 2127, 1992; COD 4344366). The relaxed volume is 4.8% smaller."], "notes_on_the_results": {"notes": ["Relaxed Na₂S: space group Fm-3m, 3 atoms in the primitive cell, 22.26 Å³ per atom, 1.94 g/cm³", "Neighbours: Na has 4 S at 2.79 Å [NaS₄ tetrahedron]. S has 8 Na at 2.79 Å [SNa₈ cube]. The shortest Na–Na distance is 3.22 Å.", "Formation energy: −1.150 eV per atom, from bcc Na (space group Im-3m) and orthorhombic S₈ (space group Fddd).", "Magnetism: no moments survive from a start with parallel spins.", "Band gap (PBE+D3): 2.65 eV, direct, at Γ."]}, "run_times": {"this_calculation": ["PBE+D3 single point, 2 runs (3 atoms): 1 s (5×5×5 k-mesh, spin-polarised) and 1 s (8×8×8 k-mesh) on 4 vCPUs (AMD EPYC).", "PBE+D3 relaxation (3 atoms, 5×5×5 k-mesh, 4 steps): 1 s on 4 vCPUs (AMD EPYC).", "PBE+D3 single point with band energies, 2 runs (3 atoms, 5×5×5 k-mesh): 1 s (bands at 47 k-points) and 1 s (bands at 9 k-points) on 4 vCPUs (AMD EPYC).", "s-dftd3, D3 dispersion energies at several volumes (3 atoms): 1 s on 4 vCPUs (AMD EPYC).", "Together these used 24 vCPU-seconds."]}}